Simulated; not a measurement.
{"formula": "Sr2CdAs2", "space_group": "Cmc2_1", "property": "second-order optical susceptibility", "method": {"name": "r²SCAN perturbation theory to third order, for the electrons at low frequency with the ions held, on the structure from r²SCAN+rVV10", "program": "The DFT code, with our own scripts for the figures over directions", "known_error": "In our tests on CdTe, ZnGeP₂, GaAs and ZnO, whose gaps in r²SCAN are under 1.5 eV, the largest entries were 1.2, 1.2, 1.35 and 3.2 times those measured with infrared light (ZnO's by Zu et al., arXiv:2304.14532), and a smaller entry was far rougher."}, "notes": ["The response has local fields but no excitons, and keeps r²SCAN's own gap, which is about 1.0 eV on its k-mesh, though a mesh can miss the band edges.", "d is half of χ⁽²⁾, in Voigt's notation with x, y and z along a, b and c. Symmetry, and Kleinman's at low frequency, gives the entries that aren't listed, and all change sign in the inverted crystal.", "A powder's d is Kurtz and Perry's root mean square over orientations, which ignores phase matching. The largest d is a size, without its sign."], "caution": "The crystal's structure or ground state is in some doubt; see the notes after the results.", "values": {"powder_d_pm_per_V": 10.5, "largest_d_with_pump_and_harmonic_polarised_alike_pm_per_V": 23.9, "light_polarised_for_that_d": "along c", "d_pm_per_V": {"d33": -23.9, "d31": 3.66, "d32": -3.29}, "refractive_indices_for_light_polarised": {"along a": 2.993, "along b": 2.97, "along c": 2.949}, "miller_ratio_pm_per_V": 0.022}, "structure": {"cell": {"a": 4.446, "b": 16.887, "c": 7.595}, "sites": [["Sr", "4a", 0, 0.0344, 0], ["Sr", "4a", 0, 0.203, 0.3416], ["Cd", "4a", 0, 0.4044, 0.1565], ["As", "4a", 0, 0.1752, 0.7485], ["As", "4a", 0, 0.437, 0.7938]], "relaxed_in": "r²SCAN+rVV10", "starting_structure": "a measured one from the Crystallography Open Database"}, "ground_state": {"method": "r²SCAN+rVV10", "program": "dft", "energy_above_hull_meV_per_atom": 0, "magnetic_order": "none"}, "notes_on_the_results": {"notes": ["Miller's ratio is the powder's d over the cube of the mean linear susceptibility. The run bounds its own numerical error at 0.03 pm/V in an entry of d.", "The remaining notes are on the crystal's structure and ground state.", "At its size, the gap in r²SCAN+rVV10 is typically 20 to 40% too narrow, by our tests, and can be under half the real one."]}, "run_times": {"this_property": ["r²SCAN DFPT Raman tensors and χ⁽²⁾ with their ground state (10 atoms, 75 k-points, 1,568-point k-mesh for the density and further k-points of its own for the field's response): 15 min on 16 vCPUs (AMD EPYC)."]}}